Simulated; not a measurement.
{"formula": "BaNb2F12", "space_group": "P1", "property": "electronic permittivity and Born charges", "method": {"name": "HSE06 perturbation theory, with the ions held, on the structure from r²SCAN", "program": "dft", "known_error": "In our tests of HSE06 on 19 crystals without moments, the electronic permittivity was typically 2% from the measured one, and at worst 35% too low."}, "notes": ["The indices and the reflectance, at normal incidence, hold well below the gap and above the vibrations, and the polarisability is by Clausius and Mossotti's relation. A single permittivity is a mean over directions, and the single index and the reflectance follow from the mean electronic permittivity. The principal indices are listed lowest first, and the birefringence is their spread.", "Tensors have x along a and y in the plane of a and b, and a Born tensor is that of the atom at its site's listed position, with a row for each direction of the field. An element's sites are numbered in the structure's order.", "The structure's stability wasn't tested in HSE06.", "The remaining notes are on the crystal's structure and ground state.", "The gap of a halide in r²SCAN is typically 25 to 35% too narrow, by our tests."], "caution": "The crystal's structure or ground state is in some doubt; see the notes after the results.", "structure": {"cell": {"a": 5.683, "b": 5.68, "c": 8.769, "alpha": 79.09, "beta": 85.63, "gamma": 62.79}, "sites": [["Ba", "1a", 0, 0, 0], ["Nb", "1a", 0.3573, 0.2681, 0.2209], ["Nb", "1a", 0.3333, 0.4605, 0.6364], ["F", "1a", 0.0032, 0.7093, 0.5547], ["F", "1a", 0.124, 0.1261, 0.2978], ["F", "1a", 0.2249, 0.6231, 0.261], ["F", "1a", 0.6496, 0.1953, 0.751], ["F", "1a", 0.4478, 1.0128, 0.0743], ["F", "1a", 0.279, 0.6889, 0.7812], ["F", "1a", 0.3731, 0.2385, 0.4745], ["F", "1a", 0.547, 0.4095, 0.0618], ["F", "1a", 0.5361, 0.5908, 0.5058], ["F", "1a", 0.7065, 0.0223, 0.2833], ["F", "1a", 1.1684, 0.2578, 0.7583], ["F", "1a", 1.0705, 0.4709, 0.0599]], "relaxed_in": "r²SCAN", "starting_structure": "a calculated one from the Open Quantum Materials Database"}, "values": {"electronic_permittivity": 2.13, "refractive_index": 1.46, "principal_refractive_indices": [1.449, 1.459, 1.469], "birefringence": 0.02, "reflectance_below_the_gap": 0.035, "electronic_polarisability_Å3_per_formula_unit": 16.1, "electronic_permittivity_tensor": [[2.12, -0.01, 0.01], [-0.01, 2.11, 0.01], [0.01, 0.01, 2.15]], "born_charges_e": [{"site": "Ba", "mean": 2.74, "tensor": [[2.77, -0.09, -0.03], [-0.09, 2.75, -0.06], [-0.06, 0.02, 2.7]]}, {"site": "Nb1", "mean": 4.93, "tensor": [[4.89, 0.05, 0.06], [-0.07, 4.91, 0.31], [-0.01, 0.07, 5.0]]}, {"site": "Nb2", "mean": 5.14, "tensor": [[4.95, -0.06, 0.05], [0.06, 4.81, 0.12], [0.19, 0.26, 5.66]]}, {"site": "F1", "mean": -0.94, "tensor": [[-1.1, 0.54, -0.32], [0.54, -0.97, 0.23], [-0.4, 0.32, -0.74]]}, {"site": "F2", "mean": -0.99, "tensor": [[-1.53, -0.43, 0.26], [-0.46, -0.67, 0.08], [0.32, 0.09, -0.77]]}, {"site": "F3", "mean": -1.02, "tensor": [[-0.46, -0.09, -0.06], [-0.08, -1.82, -0.02], [-0.08, -0.09, -0.79]]}, {"site": "F4", "mean": -1.15, "tensor": [[-1.24, 0.6, -0.64], [0.56, -1.02, 0.47], [-0.62, 0.49, -1.19]]}, {"site": "F5", "mean": -1.07, "tensor": [[-1.03, -0.22, -0.18], [-0.18, -1.21, -0.56], [-0.16, -0.5, -0.97]]}, {"site": "F6", "mean": -1.12, "tensor": [[-0.51, -0.15, -0.13], [-0.13, -1.44, -0.82], [-0.14, -0.91, -1.39]]}, {"site": "F7", "mean": -1.28, "tensor": [[-0.52, -0.19, -0.3], [-0.22, -1.03, -0.84], [-0.35, -0.88, -2.29]]}, {"site": "F8", "mean": -1.07, "tensor": [[-1.3, 0.05, 0.62], [0.08, -0.84, 0.06], [0.54, 0.07, -1.08]]}, {"site": "F9", "mean": -0.94, "tensor": [[-1.21, -0.25, 0.57], [-0.28, -0.56, 0.18], [0.58, 0.16, -1.04]]}, {"site": "F10", "mean": -1.01, "tensor": [[-1.31, 0.64, -0.13], [0.65, -0.98, 0.08], [-0.13, 0.16, -0.73]]}, {"site": "F11", "mean": -1.16, "tensor": [[-1.37, -0.52, 0.69], [-0.51, -0.81, 0.4], [0.74, 0.42, -1.3]]}, {"site": "F12", "mean": -1.07, "tensor": [[-1.04, 0.12, -0.46], [0.13, -1.11, 0.36], [-0.4, 0.32, -1.06]]}]}, "ground_state": {"method": "r²SCAN", "program": "dft", "energy_above_hull_meV_per_atom": 26, "magnetic_order": "none"}, "notes_on_the_results": {"notes": ["The remaining notes are on the crystal's structure and ground state.", "The crystal's relaxation moved far from the starting structure."]}, "run_times": {"this_property": ["HSE06 single point (15 atoms, 12 k-points): 40 s on 16 vCPUs (Intel Xeon).", "HSE06 DFPT permittivity and Born charges with their ground state (15 atoms, 12 k-points, further k-points of its own for the field's response): 90 s on 16 vCPUs (Intel Xeon).", "Together these used 35 vCPU-minutes."]}}